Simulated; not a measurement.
{"formula": "CoGa2TeO8", "space_group": "Cmmm", "property": "band gap", "method": {"name": "HSE06, without phonons or spin–orbit coupling, but for the values that name the coupling", "program": "dft", "known_error": "In our tests on 44 magnetic insulators of 3d metals, HSE06 missed the measured gap, mostly an edge of absorption, by 0.7 eV on average, and was usually too wide."}, "notes": ["Whether the gap is direct is judged in the zone of the magnetic cell, which is twice as large as the crystal's primitive cell and folds its bands.", "That is with the moments along c, and is only an estimate, since a magnet's band edges may be other states in the two methods.", "The remaining notes are on the crystal's structure and ground state.", "r²SCAN+U can choose the wrong magnetic order, or give one to a crystal that really has none."], "values": {"band_gap_eV": 2.4, "gap_type": "indirect", "least_direct_gap_eV": 2.43, "band_gap_with_spin_orbit_eV": 2.39, "sizes_of_the_largest_moments_within_atomic_spheres_μB": {"Co": 0.85}}, "structure": {"cell": {"a": 6.236, "b": 6.533, "c": 5.905}, "sites": [["Co", "2a", 0, 0, 0], ["Ga", "4l", 0, 0.5, 0.2408], ["Te", "2d", 0, 0, 0.5], ["O", "4g", 0.2942, 0, 0], ["O", "4h", 0.3064, 0, 0.5], ["O", "8n", 0, 0.1882, 0.2475]], "relaxed_in": "r²SCAN+U (U = 2.3 eV on Co)", "starting_structure": "a guess, made by putting other elements into a known structure and scaling its cell"}, "ground_state": {"method": "r²SCAN+U", "program": "dft", "energy_above_hull_meV_per_atom": 73, "band_gap_eV": 1.08, "band_gap_with_spin_orbit_eV": 1.07, "magnetic_order": "antiferromagnetic"}, "notes_on_the_results": {"notes": ["The gap with spin–orbit coupling is HSE06's, less the 0.01 eV that the coupling takes from the gap in r²SCAN+U on this structure."]}, "run_times": {"this_property": ["HSE06 single point with band energies (24 atoms, 36 k-points, bands at 4 k-points, spin-polarised): 63 s on 16 vCPUs (AMD EPYC)."]}}